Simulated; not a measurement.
{"property": "capture of carriers at a defect's level", "host": "wurtzite AlN", "formula": "AlN", "space_group": "P6_3mc", "defect": "an interstitial N", "symbol": "N_i", "level": "(0/-1)", "series": ["Capture at the levels of N_i in wurtzite AlN", "Capture at the (0/-1) level of N_i in wurtzite AlN, alone and with a neighbouring defect", "Capture at the (0/-1) level of interstitials in wurtzite AlN", "Capture at the (0/-1) level of interstitial N, in several hosts"], "method": "Every value is calculated by DFT, and not measured, in our plane-wave PAW DFT code. Each is under its method's name: the screened hybrid HSE06; DD-r²SCAN, which is r²SCAN with a share of 1/ε∞ = 0.236 of unscreened exact exchange; the middle-range hybrid HISS; or plain r²SCAN, whose gap is too narrow. The cell has 160 sites, on r²SCAN's lattice, with one mean-value k-point and smooth cutoffs centred on 480 eV (HSE06 and HISS) and 510 eV (DD-r²SCAN and r²SCAN). Each charge's start came from a search of many sites, shapes and spins in r²SCAN and HSE06, on an earlier build. HSE06 relaxed those starts. To find two states that a downhill path joins, one charge's structure is then given the other charge and relaxed. Each method relaxed both states at those spins, and followed each along the line through the minima, with closed shells kept unpolarised. Lower electronic states were searched for at both minima's structures, and not at the other points. The points take a looser SCF tolerance than the default, which moved a test's energy by under 0.2 meV. Where the carrier leaves its orbital on the defect, the difference of the two curves is extended as a straight line. Levels have Kumagai and Oba's correction (Phys. Rev. B 89, 195205), and count from that method's own band edges. The ions beyond the cell are added, as a second vibration that a point charge displaces, to the relaxation energies, Huang–Rhys factors, light, barriers and cross-sections. Cross-sections follow Alkauskas, Yan and Van de Walle (Phys. Rev. B 90, 075202), on each method's anharmonic curves. All take HSE06's electron–phonon coupling with the bands within 26 meV of the edge, uncorrected for the cell's charge, and a point charge's Sommerfeld factor at HSE06's harmonic mean mass. That analysis is by our own code. There is no spin–orbit coupling, dispersion term, vibrational entropy or narrowing of the gap by vibrations.", "lab_check": {"result": "This kind missed most of the marks that were set before it was compared with measurements. Only its levels passed. The figures are HSE06's, mostly for Si, Ge and GaN, and no gate oxide or silicon nitride was checked.", "levels": "Passed in HSE06 and DD-r²SCAN, and missed in the other two. 55 of 57 were found, and missed by 0.13 eV on average (10% of the gap), and by up to 0.67. DD-r²SCAN's missed by 0.13, HISS's by 0.18 and r²SCAN's by 0.28. Differences within a host missed by 0.14 eV, which is 90% of their mean size, though those over 0.2 eV had the right sign in 93% of pairs. The only three in oxides (Ga₂O₃ and ZnO) were all about 0.4 eV too shallow (34 to 71% of their depth). HSE06's gaps of GaN and AlN are 8% too narrow, and the other hybrids' 5 to 16% too wide. Oxides' gaps may be further off.", "relaxation_energies": "Missed. 20 were too large by 0.17 eV on average (53% of the measured mean), as an offset and not a factor, and the other hybrids' were larger still. In GaN about 0.07 eV of that comes from how the measured ones are defined. Changes within a host were good to 28%, and those over 0.1 eV had the right sign in 96% of pairs. Ten phonon energies were 37% too low, largely as they leave out the ions beyond the cell.", "light": "Missed. All 16 energies were too low, by 0.45 eV on average (17%; DD-r²SCAN's missed by 12% and HISS's by 11%) and by up to 1.3 in ZnO, though changes over 0.2 eV within a host all had the right sign. Ten widths in GaN were within 11% on average, but their order was unreliable.", "cross_sections": "Missed badly. 30 of 44 got a value. The 16 that release under three times their relaxation energy were off by a median factor of 10, and by up to 10⁵. The other 14 were off by a median factor of about 6,000, and by up to 10¹⁰ or more, nearly all too low, as were all 7 at attractive centres.", "barriers": "Missed. The cross-sections' own had a value for only 11, which missed by 0.02 eV on average, or as much as their size. Of the 16 classical barriers on the curves, 8 were under 0.1 eV, and the rest were 0.12 to 2.3 eV. So a high barrier or a small cross-section here doesn't show that the real capture is slow."}, "known_error": "A random sample, of 69 levels of 25 defects, was repeated in HSE06 in a cell about twice as large, at one k-point. In gaps over 2 eV the levels moved by 0.3% of the gap on average, the relaxation energies by 1.5% of their mean and the barriers by 5% of theirs. In narrower gaps those were 1.3%, 7% and 27%, the last mostly in a few cases. Cross-sections typically moved under twofold, but at worst by over 10⁵ (in Ge). By the later, fuller set of those repeats, about one in nine distances between the minima, and one in seven Huang–Rhys factors, moved by 10% or more. Searching 26 crossings in all coordinates changed their barriers by about 20% of their mean, and lowered 5 by over 0.1 eV. In a small cell, VASP's HSE06 repeated 172 sums of the two relaxation energies to 0.3% of their mean in the wider gaps, and to 0.5% in the narrower. In one more it ended in another electronic state, and was 55% higher. A barrier that rests on an extended curve is rough. Searching 61 defects again, with three times the random moves, found a lower state at 7 of their 183 stable charges (4%).", "definitions": "Q is the mass-weighted distance along the straight line from the higher charge's minimum (x = 0) to the lower's (x = 1). A charge's relaxation energy is its energy at the other's structure above its own minimum. Its phonon energy is from the cell's curvature along Q about that minimum, and its Huang–Rhys factor counts the phonons in its relaxation. A barrier on the curves is the least classical energy at which the two states meet, with the carrier at its band's edge. Tunnelling or a crossing off the line can make a real activation energy far lower, and a repulsive centre's field adds to it. Marcus's is (released − λ)²/4λ, for the mean relaxation energy λ, where the two are within twofold. A capture is inverted if it releases more than the final charge's relaxation energy. Light's energies are vertical ones, between the level and that band's edge. They're given where they lie in the gap and both charges keep the carrier on the defect, and don't show that it glows. A width is at half height, for a Gaussian. It takes one vibration along the line for all those in the cell, and so is narrower than they would give wherever soft and stiff ones both take part. A cross-section is for direct capture by many phonons alone, into one final structure, and is the coefficient over √(3kT/m), with the density-of-states mass. It leaves out capture through excited or hydrogen-like states, other vibrations, Auger capture and light, so a real one can be far larger. The carrier is taken to be in its band, though many oxides trap holes by themselves. A host's atom between the sites, with an empty site beside it, has sometimes just swung aside by about 1 Å, with its bonds whole. A small v is a vacancy.", "band_gap_eV": {"HSE06": 5.59, "DD-r²SCAN": 6.65, "HISS": 6.62, "r²SCAN": 4.91}, "level_above_valence_band_eV": {"HSE06": 2.7, "DD-r²SCAN": 3.23, "HISS": 3.21, "r²SCAN": 2.13}, "distance_between_the_minima_u½Å": {"HSE06": 3.47, "DD-r²SCAN": 3.47, "HISS": 3.47, "r²SCAN": 3.46}, "longest_move_of_an_atom_Å": {"HSE06": 0.53, "DD-r²SCAN": 0.53, "HISS": 0.53, "r²SCAN": 0.53}, "part_of_each_relaxation_energy_from_ions_beyond_the_cell_eV": 0.2, "states": [{"charge": 0, "net_spin_μB": 1, "structure_in_HSE06": "One N lies 0.75 Å from a 4-fold site of N, with 1 N at 1.36 Å and 3 Al at 1.84 to 2.24 Å. Of the host's other atoms, these have drawn apart: N–Al from 1.89 to 2.56 Å and N–Al from 1.89 to 2.57 Å.", "relaxation_energy_eV": {"HSE06": 1.27, "DD-r²SCAN": 1.37, "HISS": 1.44, "r²SCAN": 1.16}, "phonon_energy_meV": {"HSE06": 39, "DD-r²SCAN": 40, "HISS": 41, "r²SCAN": 38}, "Huang_Rhys_factor": {"HSE06": 29.0, "DD-r²SCAN": 31.0, "HISS": 32.0, "r²SCAN": 27.0}}, {"charge": -1, "net_spin_μB": 0, "structure_in_HSE06": "One N lies 0.90 Å from a 4-fold site of N, with 1 N at 1.48 Å and 4 Al at 1.75 to 2.03 Å. Of the host's other atoms, these have drawn apart: N–Al from 1.89 to 2.87 Å.", "relaxation_energy_eV": {"HSE06": 1.27, "DD-r²SCAN": 1.33, "HISS": 1.33, "r²SCAN": 1.25}, "phonon_energy_meV": {"HSE06": 61, "DD-r²SCAN": 63, "HISS": 64, "r²SCAN": 60}, "Huang_Rhys_factor": {"HSE06": 19.0, "DD-r²SCAN": 20.0, "HISS": 20.0, "r²SCAN": 19.0}}], "electron_capture": {"reaction": "N_i(0) + e⁻ → N_i(-1)", "centre": "neutral", "energy_released_eV": {"HSE06": 2.89, "DD-r²SCAN": 3.41, "HISS": 3.4, "r²SCAN": 2.77}, "barrier_on_the_curves_eV": {"HSE06": "not found, as the level stops moving", "DD-r²SCAN": "not found, as the level stops moving", "HISS": "not found, as the level stops moving", "r²SCAN": "not found, as the level stops moving"}, "Marcus's_barrier_eV": {"HSE06": 0.52, "DD-r²SCAN": 0.78, "HISS": 0.73, "r²SCAN": 0.51}, "emitted_light_eV": {"HSE06": 1.62, "DD-r²SCAN": 2.08, "HISS": 2.07, "r²SCAN": 1.52}, "absorbed_light_that_frees_the_carrier_eV": {"HSE06": 4.16, "DD-r²SCAN": 4.78, "HISS": 4.85, "r²SCAN": 3.93}, "no_cross_section": "The curves give none."}, "hole_capture": {"reaction": "N_i(-1) + h⁺ → N_i(0)", "centre": "attractive", "energy_released_eV": {"HSE06": 2.7, "DD-r²SCAN": 3.23, "HISS": 3.21, "r²SCAN": 2.13}, "barrier_rests_on_an_extended_curve_in": "DD-r²SCAN", "Marcus's_barrier_eV": {"HSE06": 0.41, "DD-r²SCAN": 0.65, "HISS": 0.6, "r²SCAN": 0.18}, "emitted_light_eV": {"HSE06": 1.44, "DD-r²SCAN": 1.86, "HISS": 1.77, "r²SCAN": 0.98}, "its_width_at_0_K_eV": {"HSE06": 0.51, "DD-r²SCAN": 0.53, "HISS": 0.55, "r²SCAN": 0.48}, "absorbed_light_that_frees_the_carrier_eV": {"HSE06": 3.97, "DD-r²SCAN": 4.57, "HISS": 4.54, "r²SCAN": 3.39}, "doubts_on_the_cross_section": "An attractive centre often captures much faster through its hydrogen-like states.", "direct_multiphonon_cross_section_at_300_K_cm²": {"HSE06": 9.7e-20, "DD-r²SCAN": 1.9e-22, "HISS": 2e-21, "r²SCAN": 2.4e-17}, "its_range_among_the_hybrids_in_decades": 2.7, "in_HSE06": {"coupling_eV_per_u½Å": 0.0083, "coupling_taken_at": "N_i(0)", "Sommerfeld_factor_at_300_K": 16.0, "coefficient_at_300_K_cm³_per_s": 9e-13, "cross_section_cm²": {"150 K": 1.2e-19, "450 K": 1.4e-19}, "its_activation_energy_near_300_K_eV": 0.01}}, "agreement_between_methods": {"the_level_lies": {"in the gap's lower half": "HSE06, DD-r²SCAN, HISS and r²SCAN"}, "the_electron's_capture_is": {"inverted": "HSE06, DD-r²SCAN, HISS and r²SCAN"}, "the_hole's_capture_is": {"inverted": "HSE06, DD-r²SCAN, HISS and r²SCAN"}, "range_of_λ_among_the_hybrids_as_percent_of_its_mean": 9}, "atoms_in_HSE06": {"orbital_that_takes_the_carrier": "By Löwdin's projections at x = 0.4 and one k-point, which can make like atoms differ, it has 50% on N2 (mostly p) and 26% on N1 (mostly p), and 1% on the half of the atoms that is furthest from the defect.", "bonds_and_near_distances_that_change_most_Å_from_0_to_-1": ["N2–Al2 2.561 → 1.862", "Al4–N1 2.379 → 2.031", "Al3–N1 2.236 → 2.023", "Al2–N1 1.841 → 2.001", "N2–N1 1.360 → 1.485", "Al1–N1 1.840 → 1.749"], "columns": "atom | place at x = 0, in Å from the defect's middle | move to x = 1, in Å | moments at x = 0 and 1, in μB | Bader charges likewise", "nearest_atoms": ["N1 | 0.00 0.00 0.00 | -0.29 -0.16 0.16 | 0.22 0.00 | -1.46 -1.69", "N2 | 0.00 -0.84 -1.07 | 0.48 0.21 0.05 | 0.52 0.00 | -1.14 -1.67", "Al1 | -1.69 0.72 0.06 | -0.11 -0.01 0.02 | 0.03 0.00 | 2.48 2.48", "Al2 | 1.70 0.72 0.06 | -0.12 -0.19 -0.11 | 0.03 0.00 | 2.48 2.50", "Al3 | 0.00 -0.33 2.21 | -0.03 0.01 -0.05 | 0.00 0.00 | 2.50 2.50", "Al4 | 0.00 -2.38 -0.07 | 0.04 0.22 0.01 | 0.02 0.00 | 2.49 2.50"]}, "curves_in_HSE06": {"columns": "x | Q in u½Å | the cell's energy in eV above its own minimum, of N_i(0) | of N_i(-1). Brackets mark a point that the curve leaves out, as one charge's electrons are changing their state there or before it, and a dash one that wasn't obtained.", "points": ["-0.87 | -3.02 | 2.573 | (3.475)", "-0.65 | -2.25 | 1.396 | 2.360", "-0.44 | -1.54 | 0.614 | 1.654", "-0.31 | -1.06 | 0.270 | 1.351", "0.00 | 0.00 | 0.000 | 1.071", "0.20 | 0.69 | 0.070 | 0.988", "0.40 | 1.39 | 0.212 | 0.815", "0.60 | 2.08 | 0.382 | 0.508", "0.80 | 2.77 | 0.628 | 0.169", "1.00 | 3.47 | 1.066 | 0.000", "1.20 | 4.14 | 1.865 | 0.251", "1.29 | 4.49 | 2.487 | 0.627", "1.42 | 4.92 | (3.564) | 1.438", "1.54 | 5.33 | (4.964) | 2.647"]}, "host_crystal": {"primitive_cell_Å": ["3.1071 0.0000 0.0000", "-1.5536 2.6908 0.0000", "0.0000 0.0000 4.9789"], "supercell_matrix": [[-4, 0, 0], [1, -2, 2], [2, 5, 0]], "nearest_image_Å": 12.4, "means_over_directions_in_r²SCAN": {"optical_permittivity": 4.24, "static_permittivity": 8.23, "mean_longitudinal_optical_phonon_meV": 113}, "masses_of_one_band_and_valley_in_HSE06": {"electron": {"density_of_states": 0.3, "harmonic_mean": 0.3}, "hole": {"density_of_states": 1.6, "harmonic_mean": 0.64}}}, "notes_on_the_results": {"notes_with_values_in_HSE06_unless_they_name_another_method": ["In HSE06, DD-r²SCAN, HISS and r²SCAN the level stops moving along the line before it reaches the conduction band. An excited state, which an extended curve may follow, or other motions could still take it there, so this doesn't show that electrons are captured slowly."]}, "run_times": ["HSE06 relaxation and search for lower electronic states in our DFT code, 3 runs (161 atoms): 17 to 46 s each on one H100.", "HSE06 in our DFT code: both charges' relaxations, the points of both curves, and the searches for lower electronic states (161 atoms): 123 s on one H100.", "HSE06 relaxation of the perfect supercell, and band edges in the primitive cell, in our DFT code (160 atoms): 16 s on one H200.", "HSE06 electron–phonon couplings with the band edges in our DFT code (161 atoms): 85 s on one H100.", "DD-r²SCAN in our DFT code: both charges' relaxations, the points of both curves, and the searches for lower electronic states (161 atoms): 166 s on one H100.", "DD-r²SCAN relaxation of the perfect supercell, and band edges in the primitive cell, in our DFT code (160 atoms): 17 s on one H200.", "HISS in our DFT code: both charges' relaxations, the points of both curves, and the searches for lower electronic states (161 atoms): 165 s on one H100.", "HISS relaxation of the perfect supercell, and band edges in the primitive cell, in our DFT code (160 atoms): 34 s on one H200.", "r²SCAN in our DFT code: both charges' relaxations, the points of both curves, and the searches for lower electronic states (161 atoms): 580 s on 32 vCPUs (AMD EPYC 9755).", "r²SCAN relaxation of the perfect supercell, and band edges in the primitive cell, in our DFT code (160 atoms): 12 s on one H200."]}